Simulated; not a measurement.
{"material": "amorphous Ge₆Te₅₉Se₃₅", "nominal_atomic_percent": {"Ge": 6.0, "Se": 35.0, "Te": 59.0}, "how_its_cells_were_made": "A learned potential (a NEP) cooled 6 melts of about 100 atoms (starting temperature 1200 K) at 0.7 K/ps, under 0.3 GPa, and another, PET-MAD, annealed them. VASP, in r²SCAN+rVV10 without spin, then relaxed each glass's atoms and volume at 0 K. The melts were cooled under a load, which was chosen to bring six trial glasses near their measured densities. So fast a quench leaves more disorder than a real glass has, and the composition may really crystallise or unmix.", "cell": "Number 6 of 6. One cell's values scatter about the glass's.", "atoms_in_the_cell": {"Ge": 6, "Se": 35, "Te": 59}, "structure": {"method": "A learned potential's quench, last relaxed in r²SCAN+rVV10 by our DFT code.", "cubic_cell_side_angstrom": 15.116, "positions_angstrom": {"Ge": [[2.94, 7.7, 5.85], [3.05, 2.47, 1.5], [6.5, 13.17, 13.34], [4.93, 14.38, 1.39], [9.6, 12.88, 0.02], [5.62, 1.87, 3.83]], "Se": [[1.46, 1.17, 9.66], [10.37, 0.03, 0.17], [6.85, 1.67, 11.51], [6.31, 15.11, 14.7], [5.35, 3.98, 13.77], [12.22, 13.18, 12.19], [0.75, 14.14, 12.76], [12.99, 9.45, 3.16], [15.09, 10.89, 13.1], [8.03, 12.43, 1.74], [7.77, 8.66, 11.57], [2.09, 8.27, 3.69], [2.3, 14.02, 9.88], [9.34, 0.77, 2.16], [8.75, 12.48, 12.99], [0.01, 4.25, 9.37], [6.02, 14.65, 3.49], [9.71, 9.22, 2.86], [5.27, 11.28, 14.08], [12.17, 2.51, 13.25], [5.77, 13.62, 11.11], [7.63, 2.87, 4.57], [5.37, 2.92, 1.72], [9.05, 2.81, 8.08], [2.21, 3.91, 14.9], [3.19, 12.11, 4.05], [1.96, 3.27, 3.43], [4.69, 0.47, 7.48], [11.55, 8.13, 11.27], [2.74, 0.16, 1.04], [11.45, 11.38, 0.25], [7.49, 3.28, 13.16], [4.09, 5.6, 5.87], [1.03, 7.45, 7.21], [13.7, 5.74, 4.2]], "Te": [[10.76, 5.74, 4.46], [11.41, 0.79, 9.51], [5.41, 3.11, 9.91], [2.71, 2.21, 11.65], [6.72, 3.25, 7.15], [14.54, 8.42, 5.18], [8.89, 6.9, 8.13], [13.41, 2.07, 6.43], [1.92, 9.53, 9.53], [5.51, 11.17, 10.39], [13.78, 5.76, 1.62], [10.2, 1.77, 11.86], [11.4, 6.63, 0.41], [9.65, 13.62, 9.14], [4.57, 8.11, 2.71], [2.99, 10.86, 11.71], [10.52, 12.3, 4.53], [7.04, 12.32, 6.46], [13.86, 14.75, 11.02], [14.96, 4.36, 6.82], [10.6, 14.72, 5.89], [13.11, 13.27, 0.72], [9.59, 6.98, 12.3], [8.13, 10.98, 8.6], [5.91, 7.94, 13.21], [11.38, 6.82, 6.95], [11.35, 1.19, 3.72], [4.99, 5.71, 11.74], [0.3, 0.16, 6.58], [5.57, 7.43, 9.26], [9.21, 4.73, 9.9], [2.4, 5.91, 1.5], [11.35, 11.71, 10.33], [1.54, 6.86, 12.51], [4.67, 9.48, 6.75], [12.46, 4.97, 12.37], [0.61, 11.07, 5.91], [3.7, 5.55, 8.37], [14.22, 8.5, 12.67], [7.86, 6.21, 4.71], [8.37, 9.02, 5.01], [5.17, 10.58, 4.12], [9.53, 4.66, 0.94], [13.58, 11.86, 7.61], [4.17, 11.87, 1.3], [14.37, 8.76, 1.17], [0.19, 11.53, 0.53], [3.41, 1.96, 5.27], [14.43, 12.33, 3.69], [2.84, 7.93, 14.63], [7.34, 14.94, 6.97], [11.45, 10.47, 6.4], [14.33, 9.94, 9.85], [3.21, 13.52, 7.53], [0.87, 14.65, 3.95], [7.96, 9.94, 1.14], [0.73, 1.46, 13.48], [12.51, 4.48, 9.69], [7.46, 6.19, 1.92]]}}, "density": {"method": "The volume that VASP's r²SCAN+rVV10 gave after the learned potential's quench.", "known_error": "It was about 4% under the measured density in 32 chalcogenide glasses and films.", "g_per_cm3": 5.16}, "thermal_conductivity": {"method": "Calculated by the harmonic theory of Allen and Feldman, in r²SCAN+rVV10 without spin, by our plane-wave PAW DFT code. That relaxed the cell's atoms again at its volume, to 0.003 eV/Å, and found its force constants by perturbation theory, at 300 eV and Γ. They were interpolated to 4×4×4 wavevectors. The long-ranged forces of the Born charges are left out in this cell, where the filled and empty levels at that k-point, which may be a defect's, lie within 0.5 eV, and the levels there are smeared by 0.05 eV. A mode's diffusivity sums its couplings to the others by the heat flux, and we gave that sum's delta function a Gaussian's standard deviation of 0.28 meV, which is four spacings of the lower half of the modes. The modes have Bose–Einstein statistics, and the structure is frozen at every temperature. Anharmonicity, the long free paths of sound waves, any electrons' heat and a film's interfaces are left out.", "known_error": "It usually reads low, and it failed its check on changes. For about 35 chalcogenide glasses and films at room temperature, it gave a median of about 0.75 of the measured value, and 0.6 to 1.15 for eight in ten. Most bulk selenides read about 0.7, as did Ge₂Sb₂Te₅, the best-measured film, while one laboratory's films and two Te-rich glasses mostly read high. It followed the changes among bulk Ge–Ga–Se glasses, but among like tellurides it did worse than assuming none. Other temperatures are unchecked, and many such glasses soften or crystallise below 600 K.", "cautions": ["Some of these results are doubtful; see the notes after them."], "at_300_k_w_per_m_k": 0.125, "along_x_y_and_z_at_300_k_w_per_m_k": [0.136, 0.114, 0.126], "by_temperature_w_per_m_k": {"100 K": 0.119, "150 K": 0.122, "200 K": 0.124, "250 K": 0.125, "300 K": 0.125, "400 K": 0.125, "500 K": 0.126, "600 K": 0.126}, "notes_on_the_results": {"cautions": ["In this cell, some interpolated modes away from Γ are imaginary, and are left out."]}}, "run_times": ["r²SCAN+rVV10 relaxation, perturbation theory and Allen–Feldman sums in our DFT code (100 atoms): 3,321 s on 16 vCPUs (AMD EPYC)."]}